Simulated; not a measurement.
{"formula": "KCaCd2F8", "space_group": "Pmmm", "property": "band gap", "method": {"name": "HSE06, without phonons or spin–orbit coupling", "program": "dft", "known_error": "We have no test on such magnets, and in our tests on 44 magnetic insulators of 3d metals HSE06 missed the measured gap by 0.7 eV on average."}, "notes": ["The least direct gap is taken within one spin.", "Coordinates of k are in the reciprocal axes of the conventional cell.", "The remaining notes are on the crystal's structure and ground state.", "r²SCAN can choose the wrong magnetic order, or give one to a crystal that really has none."], "caution": "The crystal's structure or ground state is in some doubt; see the notes after the results.", "values": {"band_gap_eV": 2.53, "gap_type": "indirect", "valence_top_at": "Γ", "conduction_bottom_at": "zone-boundary point k = (0, 0.5, 0)", "least_direct_gap_eV": 2.63, "least_direct_gap_at": "zone-boundary point k = (0, 0.5, 0)", "sizes_of_the_largest_moments_within_atomic_spheres_μB": {"F": 0.48}}, "structure": {"cell": {"a": 3.718, "b": 5.562, "c": 8.33}, "sites": [["K", "1a", 0, 0, 0], ["Ca", "1c", 0, 0, 0.5], ["Cd", "2t", 0.5, 0.5, 0.2769], ["F", "2o", 0.5, 0.328, 0], ["F", "2p", 0.5, 0.2495, 0.5], ["F", "4u", 0, 0.2574, 0.2678]], "relaxed_in": "r²SCAN", "starting_structure": "a calculated one from the Alexandria database"}, "ground_state": {"method": "r²SCAN", "program": "dft", "energy_above_hull_meV_per_atom": 50, "band_gap_eV": 0.79, "magnetic_order": "ferromagnetic", "kind_of_order_is_decided_in_this_method": false}, "notes_on_the_results": {"notes": ["Both edges belong to the minority spin.", "The remaining notes are on the crystal's structure and ground state.", "The magnetic order is undecided, since the lowest states are too close to rank with confidence.", "The gap depends on the order: in r²SCAN and on the same k-points, another state, with opposed spins and no net moment, has a gap that is 0.17 eV wider."]}, "run_times": {"this_property": ["HSE06 single point with band energies (12 atoms, 54 k-points, bands at 7 k-points, spin-polarised): 27 s on 16 vCPUs (Intel Xeon)."]}}